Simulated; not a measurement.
{"formula": "Cs4CdGe2O7", "space_group": "P-1", "property": "electric field gradients and quadrupole couplings", "method": {"name": "r²SCAN", "program": "dft", "known_error": "In our tests on 74 crystals, 83 quadrupole couplings of various elements lay typically 10% from the measured ones, and within 25% four times in five, though small ones can be far off."}, "notes": ["The gradients are for atoms at rest. Vzz is the tensor's principal value of largest size. A coupling is the size of eQVzz/h, for the isotope's tabulated quadrupole moment Q (Stone, IAEA, INDC(NDS)-0833, 2021). A site's number counts its element's sites in the structure's order.", "The remaining notes are on the crystal's structure and ground state.", "The gap in r²SCAN is typically 20 to 30% too narrow, by our tests."], "caution": "Some of these results are doubtful; see the notes after them.", "structure": {"cell": {"a": 6.786, "b": 7.431, "c": 7.61, "alpha": 112.71, "beta": 101.18, "gamma": 105.66}, "sites": [["Cs", "2i", 0.1869, 0.4265, 0.776], ["Cs", "2i", 0.4163, 0.9503, 0.7135], ["Cd", "1a", 0, 0, 0], ["Ge", "2i", 0.2857, 0.4293, 0.2777], ["O", "1h", 0.5, 0.5, 0.5], ["O", "2i", 0.037, 0.2738, 0.2801], ["O", "2i", 0.2915, 0.6553, 0.2616], ["O", "2i", 0.3238, 0.239, 0.0711]], "relaxed_in": "r²SCAN", "starting_structure": "a calculated one from the Open Quantum Materials Database"}, "values": {"sites": {"Cs1": {"Vzz_1e21_V_per_m2": 11.5, "asymmetry": 0.33, "isotope": "133Cs", "quadrupole_coupling_size_MHz": 0.953, "highest_NQR_line_MHz": 0.202}, "Cs2": {"Vzz_1e21_V_per_m2": 9.24, "asymmetry": 0.68, "isotope": "133Cs", "quadrupole_coupling_size_MHz": 0.766, "highest_NQR_line_MHz": 0.156}, "Cd": {"Vzz_1e21_V_per_m2": 31.5, "asymmetry": 0.31}, "Ge": {"Vzz_1e21_V_per_m2": -9.52, "asymmetry": 0.72, "isotope": "73Ge", "quadrupole_coupling_size_MHz": 45.1, "highest_NQR_line_MHz": 7.19}, "O1": {"Vzz_1e21_V_per_m2": 13.3, "asymmetry": 0.13, "Vzz_axis": "towards a neighbouring Ge", "isotope": "17O", "quadrupole_coupling_size_MHz": 8.24, "highest_NQR_line_MHz": 2.46}, "O2": {"Vzz_1e21_V_per_m2": 7.08, "asymmetry": 0.72, "Vzz_axis": "at 18° to its shortest bond (to Ge)", "isotope": "17O", "quadrupole_coupling_size_MHz": 4.38, "highest_NQR_line_MHz": 1.21}, "O3": {"Vzz_1e21_V_per_m2": 10.1, "asymmetry": 0.06, "Vzz_axis": "towards a neighbouring Ge", "isotope": "17O", "quadrupole_coupling_size_MHz": 6.26, "highest_NQR_line_MHz": 1.88}, "O4": {"Vzz_1e21_V_per_m2": 6.85, "asymmetry": 0.83, "Vzz_axis": "at 16° to its shortest bond (to Ge)", "isotope": "17O", "quadrupole_coupling_size_MHz": 4.24, "highest_NQR_line_MHz": 1.15}}}, "ground_state": {"method": "r²SCAN", "program": "dft", "energy_above_hull_meV_per_atom": 43, "magnetic_order": "none"}, "notes_on_the_results": {"notes": ["By Löwdin's projections, O1's p orbital along the axis of Vzz holds 1.49 electrons, and the two across it 1.81 each on average; O2's p orbital along the axis of Vzz holds 1.57 electrons, and the two across it 1.75 each on average; O3's p orbital along the axis of Vzz holds 1.51 electrons, and the two across it 1.75 each on average. These counts move charge from anions to cations, so they compare only between sites with like neighbours, and to about 0.03 electron. In our tests such counts followed large changes of a gradient, but not always those of about 10%.", "Where the asymmetry is near 1, Vzz's sign and axis say little."]}, "run_times": {"this_property": ["r²SCAN single point with electric field gradients (14 atoms, 140 k-points): 13 s on 16 vCPUs (Intel Xeon).", "r²SCAN single point (14 atoms, 140 k-points): 24 s on 16 vCPUs (Intel Xeon).", "Together these used 9.9 vCPU-minutes."]}}